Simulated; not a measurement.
{"series": "Pd through openings in monolayer 1T-ZrS₂", "what_changes": "the opening", "about": "These values are gathered from the members' own records, and the series may have further members that aren't given here. A pair of members is compared in the methods that have both. The methods disagree on it if two put it in opposite orders, each by more than any stated margin, and it's otherwise too close to tell if one is within that margin. Signs are counted likewise. A percentage is null where the mean size is within the margin. Agreement between methods doesn't show that they're right.", "quantities": [{"quantity": "the barrier for one neutral atom to pass through, from where it lands on the upper face (0 where it falls into the opening; a low one can hide a deep trap, as it leaves out the energy to get away), in eV", "methods_and_checks": ["Plane-wave PAW DFT in our DFT code, on a neutral, free-standing sheet. r²SCAN+rVV10 (in TaS₂ and NbS₂, rev-vdW-DF2) relaxed the minima and paths, which the learned potential PET-MAD-S 1.6 proposed, and the other functionals are single points at its structures. The barriers are unchecked, as we found no measured one for a metal's passage through a known opening. Against related measurements, mostly on supported sheets or bulk crystals, r²SCAN+rVV10 missed two of our marks. Taking a top under the free atom's energy plus 0.3 eV as passable, it gave 4 of 5 reported outcomes (3 of them inferred with DFT's help), but not the only one that was blocked, Au at bilayer silica. For K on graphene it gave a binding 46% (0.46 eV) stronger, and a height just over 7% lower, than those on graphite, against marks of 25% and 7%. It met our marks on 6 bond lengths in graphene's holes (1.2% off on average; 4 are EXAFS fits of N-doped carbon powders) and on adatoms' sites and magnetism (5 of 6 right, but not Co's site). The search can miss a lower path or minimum. A second one, with other random starts and twice the effort, moved 5 of 58 random cases' barriers by over 0.1 eV: one down by 0.4 eV (53%), and four up by 8 to 14%. Another learned potential led DFT to a barrier over 0.1 eV lower in 2 of 27 (by 4 to 5%), and to such a deeper minimum in 1 of 28 (by 7% of its binding). Cells about twice as large moved 10 barriers by 0.05 eV on average (1.5% of their mean, but 45% of the smallest), and their binding energies by up to 7%, though the cases that depend most on the k-mesh weren't among them. In 4 cases VASP, on the same structures, differed by up to 0.02 eV in the barrier (at most 8%) and up to 0.13 eV in the binding energy (29% of that one)."], "members": [{"member": "no defect", "note": "The finer k-mesh moved r²SCAN+rVV10's barrier from 2.42 to 2.72 eV, so it probably depends on the cell's size too.", "r²SCAN+rVV10": 2.72, "HSE06+rVV10": 2.78, "rev-vdW-DF2": 2.49, "RPBE": 2.54}, {"member": "one S vacancy in the upper face", "r²SCAN+rVV10": 2.09, "HSE06+rVV10": 1.99, "rev-vdW-DF2": 1.84, "RPBE": 1.96}, {"member": "two S vacancies, one in each face and as close as they can be", "r²SCAN+rVV10": 1.11, "HSE06+rVV10": 1.06, "rev-vdW-DF2": 1.01, "RPBE": 1.19}], "agreement": {"margin": 0.1, "all methods": {"on_each_member's_sign": {"agree": 3, "disagree": 0}, "on_each_pair's_order": {"agree": 3, "disagree": 0}}, "HSE06+rVV10 against r²SCAN+rVV10": {"on_each_member's_sign": {"agree": 3, "disagree": 0}, "on_each_pair's_order": {"agree": 3, "disagree": 0}, "mean_difference": -0.03, "mean_absolute_difference_as_percent_of_the_mean_size": 3.5, "mean_absolute_difference_in_changes_between_members_as_percent_of_their_mean_size": 9.9}, "rev-vdW-DF2 against r²SCAN+rVV10": {"on_each_member's_sign": {"agree": 3, "disagree": 0}, "on_each_pair's_order": {"agree": 3, "disagree": 0}, "mean_difference": -0.193, "mean_absolute_difference_as_percent_of_the_mean_size": 9.8, "mean_absolute_difference_in_changes_between_members_as_percent_of_their_mean_size": 9.3}, "RPBE against r²SCAN+rVV10": {"on_each_member's_sign": {"agree": 3, "disagree": 0}, "on_each_pair's_order": {"agree": 3, "disagree": 0}, "mean_difference": -0.0767, "mean_absolute_difference_as_percent_of_the_mean_size": 6.6, "mean_absolute_difference_in_changes_between_members_as_percent_of_their_mean_size": 16.1}}}, {"quantity": "the atom's binding energy in the deepest minimum that was found at the opening with the sheet's atoms in their places, from the free atom (positive where it binds), in eV", "methods_and_checks": ["Plane-wave PAW DFT in our DFT code, on a neutral, free-standing sheet. r²SCAN+rVV10 (in TaS₂ and NbS₂, rev-vdW-DF2) relaxed the minima and paths, which the learned potential PET-MAD-S 1.6 proposed, and the other functionals are single points at its structures. The barriers are unchecked, as we found no measured one for a metal's passage through a known opening. Against related measurements, mostly on supported sheets or bulk crystals, r²SCAN+rVV10 missed two of our marks. Taking a top under the free atom's energy plus 0.3 eV as passable, it gave 4 of 5 reported outcomes (3 of them inferred with DFT's help), but not the only one that was blocked, Au at bilayer silica. For K on graphene it gave a binding 46% (0.46 eV) stronger, and a height just over 7% lower, than those on graphite, against marks of 25% and 7%. It met our marks on 6 bond lengths in graphene's holes (1.2% off on average; 4 are EXAFS fits of N-doped carbon powders) and on adatoms' sites and magnetism (5 of 6 right, but not Co's site). The search can miss a lower path or minimum. A second one, with other random starts and twice the effort, moved 5 of 58 random cases' barriers by over 0.1 eV: one down by 0.4 eV (53%), and four up by 8 to 14%. Another learned potential led DFT to a barrier over 0.1 eV lower in 2 of 27 (by 4 to 5%), and to such a deeper minimum in 1 of 28 (by 7% of its binding). Cells about twice as large moved 10 barriers by 0.05 eV on average (1.5% of their mean, but 45% of the smallest), and their binding energies by up to 7%, though the cases that depend most on the k-mesh weren't among them. In 4 cases VASP, on the same structures, differed by up to 0.02 eV in the barrier (at most 8%) and up to 0.13 eV in the binding energy (29% of that one)."], "members": [{"member": "no defect", "note": "The finer k-mesh moved r²SCAN+rVV10's barrier from 2.42 to 2.72 eV, so it probably depends on the cell's size too.", "r²SCAN+rVV10": 3.95, "HSE06+rVV10": 3.5, "rev-vdW-DF2": 3.68, "RPBE": 2.8}, {"member": "one S vacancy in the upper face", "r²SCAN+rVV10": 4.75, "HSE06+rVV10": 4.28, "rev-vdW-DF2": 4.24, "RPBE": 3.27}, {"member": "two S vacancies, one in each face and as close as they can be", "r²SCAN+rVV10": 4.89, "HSE06+rVV10": 4.4, "rev-vdW-DF2": 4.45, "RPBE": 3.5}], "agreement": {"margin": 0.1, "all methods": {"on_each_member's_sign": {"agree": 3, "disagree": 0}, "on_each_pair's_order": {"agree": 3, "disagree": 0}}, "HSE06+rVV10 against r²SCAN+rVV10": {"on_each_member's_sign": {"agree": 3, "disagree": 0}, "on_each_pair's_order": {"agree": 3, "disagree": 0}, "mean_difference": -0.47, "mean_absolute_difference_as_percent_of_the_mean_size": 10.4, "mean_absolute_difference_in_changes_between_members_as_percent_of_their_mean_size": 4.3}, "rev-vdW-DF2 against r²SCAN+rVV10": {"on_each_member's_sign": {"agree": 3, "disagree": 0}, "on_each_pair's_order": {"agree": 3, "disagree": 0}, "mean_difference": -0.407, "mean_absolute_difference_as_percent_of_the_mean_size": 9.0, "mean_absolute_difference_in_changes_between_members_as_percent_of_their_mean_size": 25.5}, "RPBE against r²SCAN+rVV10": {"on_each_member's_sign": {"agree": 3, "disagree": 0}, "on_each_pair's_order": {"agree": 3, "disagree": 0}, "mean_difference": -1.34, "mean_absolute_difference_as_percent_of_the_mean_size": 29.6, "mean_absolute_difference_in_changes_between_members_as_percent_of_their_mean_size": 35.1}}}]}